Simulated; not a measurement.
{"formula": "Zr2VGe2", "space_group": "P4/mbm", "property": "Bader charges", "method": {"name": "r²SCAN, with Bader's analysis of the density", "program": "our DFT code", "known_error": "In our tests on over 100 crystals, our DFT code's and VASP's mean charges of an element differed by 0.01 e in the median, and by about 0.3 e at most, in perchlorates, where our DFT code's match a calculation with all the electrons."}, "notes": ["A Bader charge is not an oxidation state: in a salt it's usually smaller, and in an alloy it also counts how the atoms share the space.", "Our own script averages the atoms' charges, and gives any maximum of the density on a bond between two like atoms of a non-metal or metalloid to those atoms.", "Electrons between the atoms, as in an electride, count as an atom's unless the density has a maximum there.", "The remaining notes are on the crystal's structure and ground state.", "r²SCAN can give a metal moments that are too large, or that the real one lacks, and can choose the wrong order."], "values": {"mean_charges_e": {"Zr": 1.35, "V": 0.47, "Ge": -1.58}, "mean_basin_volumes_Å3": {"Zr": 15.4, "V": 15.5, "Ge": 21.7}}, "structure": {"cell": {"a": 6.82, "c": 3.858}, "sites": [["Zr", "4g", 0.1714, 0.6714, 0], ["V", "2b", 0, 0, 0.5], ["Ge", "4h", 0.3664, 0.8664, 0.5]], "relaxed_in": "r²SCAN", "starting_structure": "a calculated one from the Alexandria database"}, "ground_state": {"method": "r²SCAN", "program": "our DFT code", "energy_above_hull_meV_per_atom": 55, "magnetic_order": "antiferromagnetic"}, "run_times": {"this_property": ["Our DFT code, r²SCAN single point with Bader charges (20 atoms, 256 k-points, spin-polarised): 46 s on 16 vCPUs (AMD EPYC)."]}}